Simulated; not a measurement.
{"material": "amorphous HfO₂", "defect": "interstitial F", "method": "These results are calculated by density functional theory, in the hybrid HSE06 unless a key names another functional. The film is modelled by 6 periodic cells, with no surface, which were chosen from 12 for a low energy and a wide gap. First the learned potential PET-MAD-S 1.6 quenched them from the melt at about 70 K/ps, with springs to keep hot anions from pairing. r²SCAN then aged each by keeping whichever of over 100 local disturbances lowered it, and r²SCAN+rVV10 relaxed it to zero stress. Plain r²SCAN then relaxed its atoms once more. Each site is a random hollow of a cell. The film only relaxes about the defect, and isn't melted or annealed with it, so an impurity that was there during growth may be bonded otherwise. The search can move the defect by a bond or more, and to another place at each charge. Our plane-wave PAW DFT code relaxed each charge at fixed volume and spin, first in r²SCAN (500 eV) from distorted starts and from the neighbouring charges' structures, and then in HSE06 (450 eV) from the best of those, at Γ. Spin–orbit coupling and zero-point motion are left out. Charged cells have Kumagai and Oba's correction, and vertical levels that of Gake et al., both in our own code, with the film's dielectric constants from perturbation theory in r²SCAN, at Γ in one to three of its cells.", "known_error": "In our tests, mostly on vacancies, H and main-group guests in oxides and nitrides, a site's thermodynamic level in HSE06 moved by 0.05 eV in VASP at the same structures (root mean square), by 0.2 in a cell four times as large, and by 0.2 with 60% more starts, which moved a mean of six sites by 0.1. Most hardly moved, and a few by 1 eV or more. Those starts moved HSE06's vertical levels by 0.4 eV, and formation energies in both HSE06 and r²SCAN by 0.2, apart from two sites in Si₃N₄. Where we compared them, HSE06's gaps of such cells lay from about 1.5 eV under measured ones (SiO₂ and AlN) to about 1 over (Nb₂O₅), so whether a level near an edge is in a real film's gap isn't settled.", "check_against_measurements": "In HSE06, eleven vertical levels in amorphous oxides were 0.9 eV from measured absorption, photoemission and detrapping energies (root mean square), which misses our bar of 0.6, though an absorption also has the attraction that these leave out. The error in a change was 1.2 eV, against 2.1 for predicting none. HSE06's thermodynamic levels in two silicate glasses failed against redox potentials in melts: under 80% of pairs were in order, and changes were worse than predicting none. A melt compensates each charge and these cells don't, and the errors follow the defect's charge, by about 1 eV for each unit.", "definitions": "A level is the Fermi level at which two relaxed charges are equal in energy, whatever barrier lies between them. A vertical level keeps the atoms of its first charge, and has no attraction between electron and hole. Each method's edges are its own highest filled and lowest empty levels of the same cell with nothing added. They can be tail states, and they and the film's own traps can lie on the miscoordinated atoms that a fast quench leaves. U is the level at which a charge gains an electron less that at which it loses one. It is given only at sites where every carrier is on or beside the defect, so its mean needn't be the difference of the mean levels. A carrier counts as spread if under about half of it lies in a sphere of 15 atoms' volume. So small a cell can't hold a shallow, hydrogen-like state. A state with no unpaired electron is spin-restricted. Each method has its own state of each charge, which is the lowest that it found, except that one with a spread carrier has to be 0.7 eV lower to count, and one with a carrier trapped elsewhere 0.5 eV. Charges that weren't tried can be lower, as the film itself can trap further carriers. A bond is any contact within 0.45 Å of the covalent radii's sum that no third atom bridges at over 80°. Formation energies have the Fermi level at the method's own valence edge, and exchange atoms with F₂ molecules. They leave out what the glass itself gained, where undoing the defect shows a gain. An atom's spin or share is that in its Voronoi cell.", "charges_tried": ["0", "−1"], "site": "3 of 6", "place_angstrom": [9.77, 3.91, 5.5], "the_host_cells_atoms_by_number_of_bonds_in_r2scan": {"Hf": {"5": 1, "6": 13, "7": 21, "8": 1}, "O": {"2": 1, "3": 49, "4": 21, "5": 1}}, "structure_before_relaxing_made_from_the_r2scan_host": {"lattice_angstrom": [[10.938, -0.028, -0.03], [-0.025, 11.198, -0.152], [-0.032, -0.155, 10.97]], "positions_angstrom": {"Hf1": [6.68, 6.66, 3.52], "Hf2": [5.98, 1.16, 1.39], "Hf3": [10.53, 9.28, 6.73], "Hf4": [8.79, 0.35, 9.76], "Hf5": [5.12, 8.15, 1.07], "Hf6": [5.06, 5.29, 9.14], "Hf7": [2.03, 9.23, 1.51], "Hf8": [10.78, 1.2, 7.3], "Hf9": [0.88, 11.02, 4.26], "Hf10": [2.1, 4.07, 8.31], "Hf11": [7.64, 8.37, 9.2], "Hf12": [6.44, 10.15, 6.79], "Hf13": [2.28, 2.23, 1.56], "Hf14": [10.41, 8.07, 0.11], "Hf15": [1.04, 5.84, 5.53], "Hf16": [5.57, 2.1, 8.78], "Hf17": [10.15, 6.3, 8.27], "Hf18": [4.31, 5.18, 5.21], "Hf19": [4.87, 4.41, 1.29], "Hf20": [6.79, 6.37, 6.71], "Hf21": [10.22, 4.42, 2.96], "Hf22": [9.7, 7.99, 3.35], "Hf23": [2.2, 5.89, 10.92], "Hf24": [1.15, -0.02, 10.28], "Hf25": [4.48, 10.11, 9.85], "Hf26": [7.17, 3.62, 3.73], "Hf27": [3.73, 8.35, 4.34], "Hf28": [1.99, 2.65, 5.27], "Hf29": [8.8, 1.16, 4.87], "Hf30": [8.14, 5.59, 0.51], "Hf31": [3.17, 10.43, 6.83], "Hf32": [6.45, 10.24, 3.34], "Hf33": [9.12, 10.87, 1.59], "Hf34": [5.0, 1.33, 5.14], "Hf35": [8.44, 3.49, 8.12], "Hf36": [10.64, 3.07, 10.77], "O37": [4.13, 3.11, 4.81], "O38": [10.12, 0.3, 3.44], "O39": [2.72, 10.81, 8.86], "O40": [5.93, 8.7, 10.24], "O41": [3.45, 8.84, 10.97], "O42": [2.77, 8.72, 6.07], "O43": [6.44, 3.84, 8.11], "O44": [6.55, 6.6, 8.76], "O45": [6.88, 2.2, 5.1], "O46": [9.47, 10.98, 6.2], "O47": [2.85, 4.48, 1.15], "O48": [9.28, 4.02, 1.08], "O49": [10.67, 6.25, 3.95], "O50": [9.57, 6.83, 1.56], "O51": [7.49, 10.39, 8.51], "O52": [5.23, 0.78, 10.31], "O53": [7.72, 0.53, 11.42], "O54": [2.3, 9.81, 3.5], "O55": [0.19, 7.32, 6.65], "O56": [2.79, 6.46, 4.64], "O57": [10.61, 10.83, 8.56], "O58": [3.47, 7.97, 2.3], "O59": [5.57, 10.28, 1.34], "O60": [8.95, 9.64, -0.3], "O61": [5.37, 0.91, 7.2], "O62": [8.14, 7.46, 4.57], "O63": [7.1, 8.33, 7.02], "O64": [10.7, 9.17, 4.68], "O65": [1.09, 4.36, 10.06], "O66": [9.1, 3.02, 3.86], "O67": [0.47, 6.8, 9.77], "O68": [8.19, 9.33, 2.62], "O69": [4.89, 10.07, 5.2], "O70": [5.29, 7.09, 5.11], "O71": [1.27, 7.32, 1.15], "O72": [0.41, 4.92, 7.39], "O73": [1.51, 1.97, 10.61], "O74": [8.54, 5.43, 7.22], "O75": [4.37, 6.29, 0.14], "O76": [7.69, 0.67, 2.88], "O77": [10.01, 2.09, 9.04], "O78": [4.01, 3.38, 8.98], "O79": [9.32, 4.5, 9.63], "O80": [0.77, 4.07, 4.46], "O81": [5.13, 5.16, 3.13], "O82": [9.46, 8.28, 8.15], "O83": [4.26, 2.41, 1.27], "O84": [7.54, 1.86, 9.11], "O85": [6.68, 6.8, 1.4], "O86": [0.9, 9.48, -0.3], "O87": [7.26, 10.9, 5.1], "O88": [6.61, 5.03, 5.09], "O89": [9.15, 2.34, 6.62], "O90": [2.61, 4.49, 6.27], "O91": [5.66, 8.41, 3.12], "O92": [1.95, 1.58, 3.46], "O93": [3.05, 0.81, 5.67], "O94": [2.23, 11.33, 0.97], "O95": [5.2, 0.71, 3.31], "O96": [0.23, 1.56, 5.35], "O97": [3.02, 5.78, 8.99], "O98": [1.09, 10.68, 6.47], "O99": [4.92, 5.58, 7.08], "O100": [10.31, 0.84, 0.31], "O101": [0.56, 3.38, 1.78], "O102": [10.72, 9.29, 1.93], "O103": [6.3, 4.62, -0.23], "O104": [8.11, 5.24, 2.87], "O105": [4.79, 9.66, 7.92], "O106": [6.48, 3.09, 1.97], "O107": [8.74, 6.89, 10.13], "O108": [1.59, 2.31, 7.4], "F109": [9.77, 3.91, 5.5]}}, "gap_in_hse06_ev": 5.76, "gap_in_r2scan_ev": 4.62, "levels": [{"charges": "0/−1", "above_valence_edge_in_hse06_ev": 0.84, "below_conduction_edge_in_hse06_ev": 4.92, "above_valence_edge_in_r2scan_ev": 0.11, "notes_on_hse06": ["Here the spin changes on the atoms beside the F, and hardly on the F itself."]}], "vertical_levels": [{"from_charge": "0", "to_charge": "−1", "above_valence_edge_in_hse06_ev": 2.57, "below_conduction_edge_in_hse06_ev": 3.19}], "gained_by_the_glass_itself_in_hse06_ev": 0.12, "gained_by_the_glass_itself_in_r2scan_ev": 0.08, "states_in_hse06": [{"charge": "0", "unpaired_electrons": 1, "carriers": "on or beside the defect", "lowest_of_the_charges_tried_at_fermi_levels": "below 0.84 eV", "formation_energy_in_hse06_ev": -0.83, "formation_energy_in_r2scan_ev": -1.18, "bonds_of_the_added_F": "Hf at 2.14, Hf at 2.20 Å", "atoms_with_most_spin": [{"atom": "O49", "spin": 0.84, "from_the_added_atom_angstrom": 2.2, "bonds": "Hf at 2.23, Hf at 2.25, Hf at 2.32 Å"}, {"atom": "F109", "spin": 0.12}], "other_minima": [{"uncorrected_energy_over_this_in_hse06_ev": -0.18, "unpaired_electrons": 1, "carriers": "some trapped elsewhere in the film"}], "unpaired_electrons_tried_in_either_method": [1], "starts": {"HSE06": 2, "r²SCAN": 21}, "largest_force_ev_per_angstrom": 0.033, "relaxed_positions_of_atoms_that_moved_over_0.15_angstrom": {"Hf6": [4.92, 5.19, 9.13], "Hf13": [2.22, 2.11, 1.63], "Hf17": [10.27, 6.45, 8.18], "Hf19": [4.74, 4.32, 1.3], "Hf20": [6.8, 6.19, 6.84], "Hf21": [10.38, 4.25, 3.08], "Hf22": [9.68, 8.21, 3.29], "Hf23": [2.06, 5.81, 10.97], "Hf30": [8.42, 5.68, 0.67], "O44": [6.48, 6.47, 8.91], "O47": [2.68, 4.38, 1.22], "O48": [10.23, 4.86, 1.14], "O49": [11.0, 6.43, 3.6], "O50": [9.35, 7.26, 1.53], "O62": [8.24, 7.47, 4.45], "O63": [7.08, 8.17, 7.08], "O65": [0.94, 4.31, 10.01], "O66": [9.05, 2.91, 3.74], "O74": [8.6, 5.42, 7.54], "O75": [4.27, 6.19, 0.21], "O78": [3.91, 3.31, 8.49], "O79": [8.77, 4.02, 10.21], "O80": [1.13, 4.09, 4.23], "O81": [5.22, 5.02, 3.19], "O83": [4.21, 2.35, 1.47], "O84": [7.5, 1.71, 8.95], "O85": [6.61, 6.53, 1.33], "O88": [6.77, 5.06, 5.11], "O91": [5.78, 8.34, 3.03], "O97": [2.93, 5.69, 9.08], "O101": [0.28, 2.82, 1.91], "O102": [10.77, 9.45, 1.87], "O103": [5.54, 3.91, -0.52], "O104": [8.24, 5.16, 2.78], "O107": [8.88, 6.81, 10.05], "F109": [9.98, 5.18, 5.04]}}, {"charge": "−1", "unpaired_electrons": 0, "lowest_of_the_charges_tried_at_fermi_levels": "above 0.84 eV", "formation_energy_in_hse06_ev": 0.01, "formation_energy_in_r2scan_ev": -1.07, "correction_included_in_hse06_ev": 0.04, "bonds_of_the_added_F": "Hf at 2.15, Hf at 2.16 Å", "unpaired_electrons_tried_in_either_method": [0], "starts": {"HSE06": 1, "r²SCAN": 17}, "largest_force_ev_per_angstrom": 0.022, "relaxed_positions_of_atoms_that_moved_over_0.15_angstrom": {"Hf6": [4.92, 5.2, 9.12], "Hf17": [10.25, 6.46, 8.15], "Hf19": [4.74, 4.32, 1.31], "Hf20": [6.78, 6.21, 6.82], "Hf21": [10.4, 4.33, 3.11], "Hf23": [2.07, 5.81, 10.94], "Hf30": [8.42, 5.69, 0.66], "O44": [6.46, 6.49, 8.9], "O47": [2.69, 4.38, 1.21], "O48": [10.22, 4.88, 1.14], "O49": [10.95, 6.4, 3.65], "O50": [9.34, 7.27, 1.51], "O63": [7.07, 8.19, 7.08], "O65": [0.95, 4.32, 10.0], "O66": [9.04, 2.91, 3.68], "O74": [8.57, 5.43, 7.53], "O78": [3.9, 3.32, 8.5], "O79": [8.77, 4.04, 10.2], "O80": [1.21, 4.09, 4.16], "O83": [4.21, 2.35, 1.48], "O84": [7.5, 1.73, 8.98], "O85": [6.61, 6.56, 1.33], "O88": [6.77, 5.06, 5.1], "O92": [2.02, 1.46, 3.53], "O101": [0.31, 2.87, 1.9], "O103": [5.54, 3.92, -0.51], "O104": [8.23, 5.19, 2.79], "O107": [8.87, 6.82, 10.03], "F109": [10.0, 4.81, 5.18]}}]}